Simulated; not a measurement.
{"formula": "V6NiRh5", "space_group": "Immm", "property": "relaxed structure and formation energy", "method": {"name": "r²SCAN", "program": "dft", "known_error": "On magnetic metals in our tests, it missed measured formation enthalpies by 0.08 eV per atom and volumes by 2% on average. Its competing phases and elements may have used any of our builds. Put on one zero, their energies agreed within 0.13 meV per atom in nine of ten, but about one magnetic run in fifty ended in another state."}, "notes": ["A learned potential took the relaxation's first steps, and DFT finished it. No distortion of lower symmetry was looked for, except any that an order of spins or orbitals brings, so the crystal may be unstable against one.", "The hull is built from a list of measured and predicted phases of these elements, in the same method. Most of those were relaxed by a learned potential and then loosely by DFT, which in a few left the potential's cell as it was.", "In our tests the cohesive energies of 22 transition metals missed by 0.4 eV per atom on average, and a compound carries its elements' errors in proportion.", "The states at the Fermi level are averaged over about 0.1 eV.", "A label such as V1 counts that element's sites, in the structure's order.", "The formation energy is relative to bcc V, ferromagnetic fcc Ni and fcc Rh.", "Our list of phases has no other structure of this formula, so none was compared.", "r²SCAN can give a metal moments that are too large, or that the real one lacks, and can choose the wrong order."], "caution": "Some of these results are doubtful; see the notes after them.", "structure": {"cell": {"a": 3.8, "b": 7.274, "c": 11.476}, "sites": [["V", "4g", 0, 0.2469, 0], ["V", "8l", 0, 0.2512, 0.338], ["Ni", "2b", 0, 0.5, 0.5], ["Rh", "2c", 0.5, 0.5, 0], ["Rh", "4i", 0, 0, 0.1601], ["Rh", "4j", 0.5, 0, 0.3305]], "relaxed_in": "r²SCAN", "before_relaxation": {"source": "a calculated one from the Alexandria database", "space_group": "Immm", "cell": {"a": 3.823, "b": 7.363, "c": 11.498}, "sites": [["V", "4g", 0, 0.2475, 0], ["V", "8l", 0, 0.2508, 0.3352], ["Ni", "2b", 0, 0.5, 0.5], ["Rh", "2c", 0.5, 0.5, 0], ["Rh", "4i", 0, 0, 0.16], ["Rh", "4j", 0.5, 0, 0.3308]]}}, "values": {"formation_energy_eV_per_atom": -0.374, "energy_above_hull_meV_per_atom": 35, "cohesive_energy_eV_per_atom": 5.36, "band_gap_eV": 0.0, "states_at_fermi_level_per_eV_per_atom": 0.75, "unenhanced_sommerfeld_coefficient_mJ_per_K2_per_mol_of_atoms": 1.77, "density_g_per_cm3": 9.2, "volume_Å3_per_atom": 13.22, "magnetic_order": "antiferromagnetic", "kind_of_order_is_decided_in_this_method": false, "net_moment_μB_per_formula_unit": 0.0, "dimensions_of_bonding": 3, "is_polar": false, "nearest_neighbours_Å": {"V–Rh": 2.57, "V–Ni": 2.59}, "neighbours": {"V1": "6 Rh (2 at 2.57, 2 at 2.65 and 2 at 2.68 Å), 2 Ni at 2.61 Å and 4 V at 2.66 Å [cuboctahedron]", "V2": "1 Ni at 2.59 Å, 7 Rh at 2.61 to 2.74 Å and 4 V (2 at 2.66 and 2 at 2.77 Å) [cuboctahedron]", "Ni": "8 V (4 at 2.59 and 4 at 2.61 Å) and 4 Rh at 2.64 Å [cuboctahedron]", "Rh1": "8 V (4 at 2.61 and 4 at 2.65 Å) and 4 Rh at 2.72 Å [cuboctahedron]", "Rh2": "8 V (2 at 2.57, 4 at 2.62 and 2 at 2.74 Å), 2 Ni at 2.64 Å and 2 Rh at 2.73 Å [cuboctahedron]", "Rh3": "8 V (4 at 2.64, 2 at 2.65 and 2 at 2.68 Å) and 4 Rh (2 at 2.72 and 2 at 2.73 Å) [cuboctahedron]"}, "shortest_distances_of_other_pairs_Å": {"Ni–Ni": 3.8}, "lowest_mixture_of_other_formulas": [{"formula": "VRh", "space_group": "Cmmm", "share_of_atoms": 0.778, "formation_energy_eV_per_atom": -0.442, "structure_is_from": "the Materials Project"}, {"formula": "VNi3", "space_group": "I4/mmm", "share_of_atoms": 0.111, "formation_energy_eV_per_atom": -0.223, "structure_is_from": "the Materials Project"}, {"formula": "V3Rh", "space_group": "Pm-3n", "share_of_atoms": 0.111, "formation_energy_eV_per_atom": -0.365, "structure_is_from": "the Materials Project"}], "energy_above_that_mixture_meV_per_atom": 35}, "notes_on_the_results": {"notes": ["The magnetic order is undecided, since the lowest states are too close to rank with confidence.", "In its magnetic order, a distortion shifts atoms by up to 0.02 Å, which is averaged out in the structure that is given."]}, "run_times": {"relaxation_and_ground_state": ["The learned potential PET-OMat, first guess at the structure, which DFT may not use (12 atoms): 11 s on 4 vCPUs (AMD EPYC).", "r²SCAN single point, 2 runs (12 atoms, spin-polarised): 80 s (72 k-points) and 3.4 min (189 k-points, light settings) on 4 vCPUs (AMD EPYC).", "r²SCAN single point, 6 runs (spin-polarised, light settings): from 2.4 min (24 atoms, 150 k-points) to 3.8 min (24 atoms, 144 k-points) on 16 vCPUs (AMD EPYC), summing to 20 min.", "r²SCAN relaxation, 15 runs: from 14 s (12 atoms, 288 k-points, 5 steps) to 2.9 min (24 atoms, 360 k-points, spin-polarised, 4 steps) on 16 vCPUs (AMD EPYC), summing to 15 min.", "r²SCAN single point, 10 runs (12 atoms): from 10 s (189 k-points, light settings) to 52 s (189 k-points, spin-polarised, light settings) on 4 vCPUs (AMD EPYC), summing to 5.1 min.", "r²SCAN single point, 21 runs: from 12 s (12 atoms, 720 k-points) to 2.1 min (24 atoms, 360 k-points, spin-polarised) on 16 vCPUs (AMD EPYC), summing to 13 min.", "r²SCAN single point with band energies (24 atoms, 360 k-points, bands at 220 k-points, spin-polarised): 3.1 min on 16 vCPUs (AMD EPYC).", "Together these used 14 vCPU-hours."]}}